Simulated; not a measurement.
{"formula": "C15H13BrN2", "space_group": "P-1", "property": "effective masses", "method": {"name": "r²SCAN+rVV10 without spin–orbit coupling or phonons, as the bare bands' conductivity masses, averaged over each edge's carriers at 300 K", "program": "The DFT code and BoltzTraP2 26.3.1"}, "notes": ["A carrier's mass is the harmonic mean over directions.", "The distance to the next band is the least at one k-point, among the states within 0.1 eV of the edge.", "A density-of-states mass gives the effective density of states at 300 K, and can lie under the conductivity mass where a band isn't parabolic.", "Values are capped at 50 mₑ. A heavier mass is only rough, and the interpolation's noise can make it far too light.", "Coordinates of k are in the reciprocal axes of the conventional cell.", "The remaining notes are on the crystal's structure and ground state.", "In a crystal of molecules, the gap in r²SCAN+rVV10 was typically 35 to 45% narrower than by G₀W₀ in our tests."], "caution": "Some of these results are doubtful; see the notes after them.", "values": {"electron_mass_mₑ": 2.6, "electron_masses_by_direction_mₑ": {"at 10° from c": 1.2, "at 26° from [01−1]": 3.8, "normal to the bc plane": 49}, "electron_density_of_states_mass_mₑ": 4.4, "effective_density_of_conduction_states_at_300_K_per_cm3": 2.3e+20, "conduction_bottom_at": "near k = (0.25, 0, 0.5)", "distance_to_the_next_conduction_band_eV": 0.02, "hole_mass_mₑ": 27, "hole_masses_by_direction_mₑ": {"at 18° from [101]": 13, "at 17° from [11−1]": 41, "at 17° from the normal to the ac plane": "over 50"}, "hole_density_of_states_mass_mₑ": 14, "effective_density_of_valence_states_at_300_K_per_cm3": 1.3e+21, "valence_top_at": "zone-boundary point k = (0, 0.5, 0.5)", "distance_to_the_next_valence_band_eV": 0.03}, "structure": {"cell": {"a": 8.887, "b": 9.065, "c": 9.06, "alpha": 72.43, "beta": 77.03, "gamma": 60.71}, "sites": [["C", "2i", -0.0003, 0.3431, 0.3643], ["C", "2i", 0.0672, 0.8607, 0.1757], ["C", "2i", 0.1009, 0.9299, 0.2747], ["C", "2i", 0.1874, 0.2172, 0.3271], ["C", "2i", 0.1871, 0.6973, 0.1522], ["C", "2i", 0.2522, 0.8357, 0.351], ["C", "2i", 0.2853, 0.8965, 0.4667], ["C", "2i", 0.288, 0.2001, 0.6418], ["C", "2i", 0.2956, 0.0669, 0.5898], ["C", "2i", 0.3283, 0.1595, 0.7932], ["C", "2i", 0.3505, 0.8958, 0.6808], ["C", "2i", 0.3379, 0.6, 0.2274], ["C", "2i", 0.376, -0.0084, 0.8876], ["C", "2i", 0.3908, 0.8578, 0.8323], ["C", "2i", 0.3693, 0.6698, 0.3269], ["H", "2i", 0.0518, 0.0671, 0.8805], ["H", "2i", 0.0358, 0.5359, 0.7242], ["H", "2i", -0.0173, 0.3723, 0.4772], ["H", "2i", 0.0044, 0.056, 0.2952], ["H", "2i", 0.0898, 0.7081, 0.6323], ["H", "2i", 0.2044, 0.1738, 0.2219], ["H", "2i", 0.251, 0.3296, 0.5691], ["H", "2i", 0.2709, 0.2798, 0.3069], ["H", "2i", 0.3211, 0.2598, 0.8402], ["H", "2i", 0.3998, -0.0342, 1.007], ["H", "2i", 0.4283, 0.7292, 0.9066], ["H", "2i", 0.4313, 0.4721, 0.2102], ["H", "2i", 0.4866, 0.5945, 0.386], ["N", "2i", 0.2531, 0.0645, 0.4537], ["N", "2i", 0.3456, 0.7919, 0.6003], ["Br", "2i", 0.1469, 0.6075, 0.0079]], "relaxed_in": "r²SCAN+rVV10", "starting_structure": "a measured one from the Crystallography Open Database"}, "ground_state": {"method": "r²SCAN+rVV10", "program": "dft", "energy_above_hull_meV_per_atom": 206, "magnetic_order": "none"}, "notes_on_the_results": {"notes": ["The valence band comes within 0.02 eV of its top at a point near k = (0.25, 0, 0.5) too.", "Holes, whose edge lies at the zone-boundary point k = (0, 0.5, 0.5): 13.1 mₑ at 18° from [101], 41.4 at 17° from [11−1] and 87 at 17° from the normal to the ac plane, with a harmonic mean of 26.8. Their band comes within 0.02 eV of that edge at a point near k = (0.25, 0, 0.5), where the gap counts as direct. Their density-of-states mass, with all bands and valleys, is 13.8 mₑ. At the edge's own wavevector, the next band lies 0.07 eV lower. Among the states within 0.1 eV of the edge, that vertical distance falls to about 0.03 eV.", "The remaining notes are on the crystal's structure and ground state.", "Its volume ends 7% smaller than in the measured structure from which it began. The calculation leaves out thermal and zero-point expansion."], "on_the_method": {"known_error": "We have no test on crystals of molecules or on bands as narrow as its holes', whose masses depend strongly on the functional, and whose real carriers often hop as small polarons."}}, "run_times": {"this_property": ["r²SCAN+rVV10 single point with band energies, 6 runs (62 atoms, 3×3×3 k-mesh): from 8 s (bands at 2 k-points) to 44 s (bands at 320 k-points) on 16 vCPUs (AMD EPYC), summing to 2.9 min.", "BoltzTraP2, band interpolation and Boltzmann transport (62 atoms, 6 bands, 509 irreducible k-points): 6 s on 4 vCPUs (AMD EPYC).", "Together these used 47 vCPU-minutes."]}}